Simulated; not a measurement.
{"formula": "Li2GaH5", "space_group": "I4_1/amd", "property": "refractive index and optical absorption", "method": {"name": "r²SCAN by independent particles, moved to HSE06's gap, without excitons, local fields, phonons or spin–orbit coupling", "program": "dft", "known_error": "In our tests on 54 crystals with direct gaps over 1.2 eV, it missed the refractive index measured below the gap by 3% on average, while Abbe numbers were about a quarter too high, and absorption near the edge was often only half the measured."}, "notes": ["Coordinates of k are in the reciprocal axes of the conventional cell.", "The remaining notes are on the crystal's structure and ground state.", "The gap in r²SCAN is typically 20 to 30% too narrow, by our tests."], "values": {"refractive_index_at_long_wavelengths": 1.8, "electronic_permittivity": 3.24, "refractive_index_at_589_nm": 1.85, "refractive_index_at_589_nm_by_polarisation": {"across c": 1.84, "along c": 1.87}, "birefringence_at_long_wavelengths": 0.026, "birefringence_at_589_nm": 0.035, "abbe_number": 23, "onset_of_direct_absorption_at_1_per_μm_eV": 4.79, "onset_above_band_gap_eV": 0.17, "onset_of_direct_absorption_at_10_per_μm_eV": 4.99, "direct_absorption_at_589_nm_per_μm": 0, "efficiency_of_an_ideal_solar_cell_0.5_μm_thick_by_direct_absorption_percent": 0.0}, "structure": {"origin_choice": 2, "cell": {"a": 5.344, "c": 11.648}, "sites": [["Li", "8c", 0, 0, 0], ["Ga", "4b", 0, 0.25, 0.375], ["H", "4a", 0, 0.75, 0.125], ["H", "16h", 0, 0.0075, 0.2974]], "relaxed_in": "r²SCAN", "starting_structure": "a calculated one from the Alexandria database"}, "ground_state": {"method": "r²SCAN", "program": "dft", "energy_above_hull_meV_per_atom": 31, "magnetic_order": "none"}, "notes_on_the_results": {"notes": ["Every transition is moved up by 0.62 eV, which makes the least direct gap 4.79 eV, as in HSE06. The band gap in HSE06 is 4.62 eV, and without phonons nothing is absorbed between the two.", "The transition across r²SCAN's least direct gap, at the zone-boundary point k = (0.5, 0, 0.5), is allowed: its Kane energy 2|p|²/m is 1.90 eV, as a mean over polarisations (1.1 across c and 3.5 along c).", "Up to 12 eV, the mean ε₂, smoothed by 0.1 eV, has peaks of 5.3 at 6.9 eV and 6.9 at 7.9 eV.", "The onsets share the error of HSE06's gap. In our tests on crystals other than halides to which it gave 4 to 6 eV, HSE06 missed 14 measured band gaps by 0.4 eV on average, nearly always too narrow, and 28 edges of absorption by as much, either way."]}, "run_times": {"this_property": ["HSE06 single point with band energies (16 atoms, 32 k-points, bands at 3 k-points): 11 s on 16 vCPUs (Intel Xeon).", "r²SCAN single point with independent-particle optics (16 atoms, 147 k-points, 65 bands, k·p interpolation between the k-points): 32 s on 4 vCPUs (Intel Xeon).", "r²SCAN single point with independent-particle optics (16 atoms, 147 k-points, 1 k-point for the optics, 26 empty bands): 8 s on 4 vCPUs (Intel Xeon).", "Together these used 5.6 vCPU-minutes."]}}